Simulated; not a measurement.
{"formula": "C7H3N2NaO6", "space_group": "P3_121", "property": "phonon spectrum", "method": {"name": "harmonic phonons by finite displacements in r²SCAN+rVV10", "program": "The DFT code for the forces and phonopy 4.13 for the interpolation, with our own scripts for the force constants and sums", "known_error": "In our tests of r²SCAN on insulators without moments, the highest optical frequency at Γ, without any longitudinal shift, was typically 1.3% from the measured one (91 crystals) and the entropy at 298 K 1.2% (62), with nine in ten within about 6 and 4%, but one soft polar mode was 30% too low."}, "notes": ["The force constants are from frozen waves at 4 distinct wavevectors, on a superlattice that is at least 12 Å across.", "The LO–TO splitting is from Born charges and ε∞ found by perturbation theory with r²SCAN.", "The sums over the modes are given whether or not the crystal survives to each temperature, and leave out anharmonicity and thermal expansion.", "An instability between the calculated wavevectors could be missed, as could a weak one to a uniform strain.", "The Debye temperature is that of a Debye spectrum with the same mean frequency, and can lie far from the usual one, which rests on the sound waves.", "The dispersion's lines are in the reciprocal axes of the conventional cell, and run from Γ up to the wave that doubles the primitive cell. A point with * is interpolated, which is least sure for the lowest branches, and can make a real mode imaginary. At ζ = 0 the longitudinal modes have their shift for that direction. Only the lowest and the highest modes are listed, and … stands for the rest.", "The remaining notes are on the crystal's structure and ground state.", "The gap in r²SCAN+rVV10 is typically 20 to 30% too narrow, by our tests."], "structure": {"cell": {"a": 10.642, "c": 6.269}, "sites": [["Na", "3a", 0.1285, 0, "1/3"], ["C", "3b", 0.2, 0, "5/6"], ["C", "3b", 0.3421, 0, "5/6"], ["C", "3b", 0.6066, 0, "5/6"], ["C", "6c", 0.0723, 0.574, 0.3212], ["C", "6c", 0.0732, 0.4443, 0.325], ["O", "6c", 0.0667, 0.1801, 0.316], ["O", "6c", 0.1664, 0.8034, 0.4636], ["O", "6c", 0.1914, 0.6442, 0.6445], ["N", "6c", 0.1491, 0.6813, 0.4882], ["H", "3b", 0.708, 0, "5/6"], ["H", "6c", 0.1307, 0.4228, 0.4488]], "relaxed_in": "r²SCAN+rVV10", "starting_structure": "a measured one from the Crystallography Open Database"}, "values": {"has_imaginary_modes": false, "highest_frequency_cm-1": 3247, "optical_frequencies_at_gamma_cm-1": [45, 47, 47, 49, 54, 54, 68, 68, 69, 87, 87, 88, 90, 90, 94, 97, 97, 109, 111, 113, 113, 127, 140, 140, 160, 163, 163, 171, 174, 174, 174, 184, 187, 187, 194, 194, 196, 206, 206, 207, 209, 209, 217, 217, 225, 274, 282, 282, 331, 333, 333, 352, 352, 353, 384, 384, 384, 389, 391, 391, 461, 462, 462, 462, 465, 465, 538, 540, 540, 546, 546, 547, 622, 623, 623, 650, 650, 655, 722, 722, 729, 730, 730, 731, 743, 744, 744, 779, 780, 780, 798, 801, 801, 829, 830, 830, 901, 904, 904, 937, 937, 938, 940, 940, 940, 952, 952, 952, 971, 971, 971, 1020, 1021, 1021, 1101, 1101, 1101, 1104, 1105, 1105, 1205, 1205, 1205, 1245, 1245, 1248, 1340, 1340, 1346, 1357, 1364, 1364, 1400, 1400, 1407, 1412, 1412, 1413, 1445, 1445, 1447, 1470, 1470, 1470, 1545, 1550, 1550, 1555, 1555, 1558, 1602, 1611, 1611, 1641, 1643, 1643, 1645, 1651, 1651, 3217, 3217, 3217, 3217, 3217, 3217, 3245, 3245, 3246], "frequencies_at_zone_boundary_cm-1": {"M": [31, 37, 40, 42, 49, 51, 52, 58, 64, 67, 71, 75, 80, 80, 90, 90, 92, 95, 97, 104, 108, 111, 118, 121, 132, 133, 135, 144, 150, 157, 162, 168, 173, 182, 183, 187, 188, 194, 196, 203, 205, 209, 209, 213, 214, 221, 223, 226, 276, 281, 282, 331, 332, 333, 352, 353, 353, 384, 386, 387, 389, 391, 391, 461, 462, 463, 463, 464, 465, 537, 540, 540, 546, 547, 547, 622, 623, 623, 650, 652, 654, 723, 724, 728, 729, 732, 732, 743, 743, 744, 779, 780, 780, 799, 801, 801, 829, 830, 832, 902, 904, 905, 937, 937, 938, 939, 940, 940, 952, 952, 952, 971, 971, 971, 1020, 1021, 1021, 1102, 1103, 1103, 1104, 1104, 1104, 1205, 1205, 1205, 1245, 1246, 1247, 1340, 1346, 1347, 1358, 1362, 1371, 1401, 1402, 1412, 1412, 1412, 1413, 1444, 1445, 1447, 1470, 1471, 1472, 1547, 1548, 1549, 1555, 1556, 1564, 1606, 1607, 1610, 1638, 1644, 1645, 1647, 1654, 1655, 3217, 3217, 3217, 3217, 3217, 3217, 3245, 3245, 3247], "L": [38, 39, 41, 42, 51, 52, 65, 67, 70, 75, 79, 80, 84, 86, 89, 93, 97, 100, 100, 105, 110, 115, 116, 124, 131, 132, 142, 144, 156, 157, 162, 164, 168, 171, 173, 178, 190, 197, 199, 199, 202, 207, 208, 210, 211, 229, 234, 234, 269, 272, 281, 331, 332, 333, 352, 352, 353, 383, 385, 385, 390, 390, 390, 459, 460, 461, 462, 464, 465, 538, 539, 540, 546, 546, 547, 623, 623, 623, 650, 652, 654, 722, 724, 726, 732, 733, 733, 746, 746, 747, 777, 777, 777, 800, 800, 802, 830, 831, 833, 901, 904, 904, 937, 938, 938, 939, 939, 940, 954, 954, 954, 968, 969, 970, 1020, 1020, 1021, 1101, 1103, 1104, 1104, 1105, 1106, 1204, 1204, 1205, 1245, 1247, 1248, 1343, 1345, 1350, 1362, 1363, 1366, 1398, 1400, 1401, 1412, 1412, 1412, 1446, 1447, 1447, 1470, 1470, 1470, 1545, 1545, 1547, 1554, 1555, 1555, 1604, 1612, 1612, 1638, 1642, 1642, 1644, 1669, 1672, 3217, 3217, 3217, 3217, 3217, 3217, 3245, 3246, 3246], "A": [40, 40, 43, 43, 52, 52, 63, 64, 64, 70, 70, 72, 79, 86, 86, 90, 97, 97, 100, 100, 105, 113, 122, 122, 135, 135, 156, 157, 158, 158, 159, 166, 166, 171, 180, 180, 191, 191, 195, 197, 204, 204, 209, 214, 214, 227, 227, 235, 271, 271, 279, 332, 333, 333, 352, 352, 353, 382, 384, 384, 390, 390, 391, 459, 459, 462, 462, 462, 467, 537, 540, 540, 546, 546, 548, 622, 622, 623, 647, 654, 654, 720, 727, 727, 731, 733, 733, 745, 747, 747, 777, 778, 778, 800, 800, 802, 828, 833, 833, 902, 904, 904, 937, 937, 939, 939, 940, 940, 953, 953, 954, 968, 970, 970, 1020, 1020, 1021, 1100, 1104, 1104, 1104, 1104, 1107, 1204, 1204, 1205, 1244, 1248, 1248, 1342, 1350, 1350, 1355, 1367, 1367, 1397, 1401, 1401, 1412, 1412, 1412, 1446, 1446, 1447, 1470, 1470, 1470, 1545, 1545, 1546, 1554, 1554, 1556, 1605, 1612, 1612, 1639, 1641, 1641, 1645, 1671, 1671, 3217, 3217, 3217, 3217, 3217, 3217, 3245, 3245, 3246]}, "dispersion_cm-1": {"(ζ, 0, 0)": {"ζ = 0": [0, 0, 0, 45, 47, 47, 49, 54, 54, 68, 68, 69, 87, 88, 88, 90, 90, 94, 97, 97, "…", 3217, 3217, 3217, 3217, 3245, 3246, 3246], "ζ = 1/4*": [21, 26, 39, 41, 47, 50, 51, 57, 63, 66, 69, 70, 78, 83, 88, "…", 3217, 3217, 3245, 3246, 3247], "ζ = 1/2": [31, 37, 40, 42, 49, 51, 52, 58, 64, 67, 71, 75, 80, 80, 89, "…", 3217, 3217, 3217, 3245, 3245, 3247]}, "(ζ, ζ, 0)": {"ζ = 0": [0, 0, 0, 45, 47, 47, 49, 54, 54, 68, 68, 69, 87, 88, 88, 90, 90, 94, 97, 97, "…", 3217, 3217, 3217, 3217, 3245, 3246, 3246], "ζ = 1/3*": [21, 43, 43, 49, 49, 52, 53, 62, 62, 69, 69, 73, 81, 82, 82, 91, 93, 93, 103, 103, 107, 109, "…", 3217, 3217, 3217, 3217, 3245, 3245, 3247], "ζ = 1/2": [31, 37, 40, 42, 49, 51, 52, 58, 64, 67, 71, 75, 80, 80, 89, "…", 3217, 3217, 3217, 3245, 3245, 3247]}, "(0, 0, ζ)": {"ζ = 0": [0, 0, 0, 45, 47, 47, 49, 54, 54, 68, 68, 69, 87, 87, 88, 90, 90, 95, 97, 97, 109, 111, 113, 113, "…", 3217, 3217, 3217, 3217, 3218, 3245, 3245, 3246], "ζ = 1/4*": [30, 33, 40, 43, 47, 48, 58, 59, 61, 65, 72, 73, 83, 84, 85, "…", 3217, 3217, 3245, 3245, 3246], "ζ = 1/2": [40, 40, 43, 43, 51, 51, 63, 64, 64, 70, 70, 72, 79, 86, 86, 90, 97, 97, 100, 100, 105, 113, "…", 3217, 3217, 3217, 3217, 3217, 3217, 3245, 3245, 3246]}}, "density_of_states": {"bin_width_cm-1": 200, "percent_of_modes": [23, 14, 7, 11, 12, 5, 8, 10, 5, 0, 0, 0, 0, 0, 0, 0, 5]}, "mean_frequency_cm-1": 846, "mean_frequency_by_element_cm-1": {"Na": 200, "C": 891, "O": 478, "N": 910, "H": 1651}, "debye_temperature_of_the_mean_frequency_K": 1623, "widest_gap_cm-1": 1545, "branch_groups": [{"branches": 48, "range_cm-1": [0, 236], "kinetic_energy_percent": {"O": 53, "C": 24, "Na": 14}}, {"branches": 3, "range_cm-1": [269, 285], "kinetic_energy_percent": {"Na": 66, "O": 29}}, {"branches": 3, "range_cm-1": [331, 334], "kinetic_energy_percent": {"O": 62, "C": 29}}, {"branches": 3, "range_cm-1": [352, 353], "kinetic_energy_percent": {"O": 73, "N": 17}}, {"branches": 6, "range_cm-1": [382, 391], "kinetic_energy_percent": {"O": 60, "C": 28}}, {"branches": 6, "range_cm-1": [459, 467], "kinetic_energy_percent": {"C": 70, "H": 12}}, {"branches": 6, "range_cm-1": [537, 548], "kinetic_energy_percent": {"O": 48, "C": 40}}, {"branches": 3, "range_cm-1": [622, 623], "kinetic_energy_percent": {"C": 52, "O": 28, "H": 14}}, {"branches": 3, "range_cm-1": [647, 656], "kinetic_energy_percent": {"C": 59, "H": 33}}, {"branches": 6, "range_cm-1": [720, 733], "kinetic_energy_percent": {"C": 36, "O": 31, "N": 26}}, {"branches": 3, "range_cm-1": [743, 747], "kinetic_energy_percent": {"C": 45, "O": 39, "N": 14}}, {"branches": 3, "range_cm-1": [777, 780], "kinetic_energy_percent": {"N": 63, "C": 22, "O": 11}}, {"branches": 3, "range_cm-1": [798, 802], "kinetic_energy_percent": {"C": 71, "H": 12, "O": 11}}, {"branches": 3, "range_cm-1": [828, 833], "kinetic_energy_percent": {"O": 66, "C": 18, "N": 15}}, {"branches": 3, "range_cm-1": [901, 906], "kinetic_energy_percent": {"H": 53, "C": 39}}, {"branches": 6, "range_cm-1": [936, 941], "kinetic_energy_percent": {"C": 45, "O": 39, "N": 12}}, {"branches": 3, "range_cm-1": [952, 954], "kinetic_energy_percent": {"H": 53, "C": 44}}, {"branches": 3, "range_cm-1": [968, 971], "kinetic_energy_percent": {"H": 69, "C": 29}}, {"branches": 3, "range_cm-1": [1020, 1021], "kinetic_energy_percent": {"C": 91}}, {"branches": 6, "range_cm-1": [1100, 1107], "kinetic_energy_percent": {"H": 69, "C": 27}}, {"branches": 3, "range_cm-1": [1204, 1205], "kinetic_energy_percent": {"C": 84, "O": 13}}, {"branches": 3, "range_cm-1": [1244, 1248], "kinetic_energy_percent": {"H": 80, "C": 20}}, {"branches": 6, "range_cm-1": [1340, 1371], "kinetic_energy_percent": {"N": 49, "O": 46}}, {"branches": 6, "range_cm-1": [1397, 1413], "kinetic_energy_percent": {"C": 74, "O": 20}}, {"branches": 3, "range_cm-1": [1444, 1447], "kinetic_energy_percent": {"C": 73, "H": 21}}, {"branches": 3, "range_cm-1": [1470, 1472], "kinetic_energy_percent": {"C": 73, "H": 16}}, {"branches": 6, "range_cm-1": [1545, 1565], "kinetic_energy_percent": {"N": 58, "O": 27, "C": 12}}, {"branches": 3, "range_cm-1": [1602, 1613], "kinetic_energy_percent": {"C": 83}}, {"branches": 6, "range_cm-1": [1638, 1672], "kinetic_energy_percent": {"C": 82, "O": 11}}, {"branches": 6, "range_cm-1": [3217, 3218], "kinetic_energy_percent": {"H": 92}}, {"branches": 3, "range_cm-1": [3245, 3247], "kinetic_energy_percent": {"H": 92}}], "zero_point_energy_meV_per_atom": 157.4, "vibrational_free_energy_meV_per_atom": {"50 K": 157, "100 K": 155, "200 K": 148, "298 K": 136, "600 K": 75, "1000 K": -47}, "vibrational_entropy_J_per_K_mol_atoms": {"50 K": 1.8, "100 K": 4.7, "200 K": 9.7, "298 K": 13.9, "600 K": 24.3, "1000 K": 34.3}, "isochoric_heat_capacity_J_per_K_mol_atoms": {"50 K": 2.9, "100 K": 5.6, "200 K": 9.1, "298 K": 11.9, "600 K": 17.8, "1000 K": 21.2}, "isochoric_specific_heat_at_298_K_J_per_g_K": 0.965, "mean_on_site_force_constant_N_per_m": {"Na": 61, "C": 792, "O": 415, "N": 908, "H": 231}, "rms_displacement_along_one_axis_at_298_K_Å": {"Na": 0.129, "C": 0.132, "O": 0.192, "N": 0.164, "H": 0.204}, "rms_displacement_along_one_axis_at_0_K_Å": {"Na": 0.066, "C": 0.062, "O": 0.08, "N": 0.065, "H": 0.137}, "rms_displacement_by_axis_at_298_K_Å": {"Na": {"c": 0.131, "perpendicular to c": 0.128}, "C": {"c": 0.134, "perpendicular to c": 0.131}, "O": {"c": 0.182, "perpendicular to c": 0.197}, "N": {"c": 0.16, "perpendicular to c": 0.166}, "H": {"c": 0.208, "perpendicular to c": 0.202}}}, "ground_state": {"method": "r²SCAN+rVV10", "program": "dft", "energy_above_hull_meV_per_atom": 509, "magnetic_order": "none"}, "notes_on_the_results": {"notes": ["The optical frequencies at Γ are without the shift of the longitudinal modes, which takes none above the highest.", "The zone's boundary is listed only where a wave doubles the cell. The softest mode there has 54% of its kinetic energy on O, 24% on C and 13% on N. O moves furthest."]}, "run_times": {"this_property": ["r²SCAN+rVV10 single point, 268 runs: from 27 s (57 atoms, 72 k-points) to 3.4 min (114 atoms, 36 k-points) on 16 vCPUs, summing to 7.7 h.", "r²SCAN DFPT permittivity and Born charges with their ground state (57 atoms, 36 k-points, further k-points of its own for the field's response): 30 s on 16 vCPUs (Intel Xeon).", "phonopy, phonon spectrum and thermal properties from given force constants (57 atoms): 17 s on 4 vCPUs (AMD EPYC).", "phonopy, phonon density of states from given force constants (57 atoms): 7 s on 4 vCPUs (AMD EPYC).", "phonopy, phonon dispersion from given force constants (57 atoms): 2 s on 4 vCPUs (AMD EPYC).", "Together these used 123 vCPU-hours."]}}